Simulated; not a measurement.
{"formula": "USeF", "space_group": "P-6m2", "property": "magnetic ground state among collinear orders", "method": {"name": "r²SCAN", "program": "dft", "known_error": "On compounds of Ce, Yb and the actinides in our tests, it told rightly whether a magnet has a net moment or is an antiferromagnet in 29 of 41, and gave moments to 30 of 43 that have no magnetic order. Its competing phases and elements may have used any of our builds. Put on one zero, their energies agreed within 0.13 meV per atom in nine of ten, but about one magnetic run in fifty ended in another state."}, "notes": ["The moments are spins alone, and a site's is that within a sphere whose radius is about 0.4 of its atom's shortest bond.", "The values with spin–orbit coupling rest on a further run, with no atom moved and the spins started along c. All the others leave it out. A small change in an actinide's spin doesn't show that the coupling matters little.", "The polarisation is averaged over about 0.1 eV.", "A partly filled 5f shell has several states in r²SCAN, and a calculation can end in one that is up to 0.1 eV per atom above the lowest, with another gap and another ranking of the magnetic orders.", "The moments on uranium are the spins alone, without the orbital moment, which opposes the spin and is usually as large or larger. The real moments on uranium, and their order, may be quite different, or they may vanish.", "Without a U, r²SCAN can turn an insulating oxide or halide with moments into a metal.", "r²SCAN can give a metal moments that are too large, or that the real one lacks, and can choose the wrong order."], "caution": "Some of these results are doubtful; see the notes after them.", "values": {"magnetic_order": "ferromagnetic", "kind_of_order_is_decided_in_this_method": true, "net_moment_μB_per_formula_unit": 3.0, "magnetisation_T": 0.57, "site_moments_μB": {"U": 2.42, "Se": -0.05}, "spin_polarisation_at_fermi_level_percent": 84, "with_spin_orbit": {"sizes_of_spin_moments_μB": {"U": 2.29}, "net_spin_moment_μB_per_formula_unit": 2.88}, "without_it_on_the_same_k_points": {"sizes_of_spin_moments_μB": {"U": 2.42}, "net_spin_moment_μB_per_formula_unit": 3.0}, "list_of_orders_from_another_structure_or_filling": [{"order": "parallel spins", "energy_meV_per_magnetic_atom": 0}, {"order": "spins opposed in none of the U–U pairs at 4.04 Å, half at 4.17 Å, 2/3 at 5.81 Å and all at 7.22 Å", "energy_meV_per_magnetic_atom": 16.6}, {"order": "spins opposed in none of the U–U pairs at 4.04 Å, all at 4.17 Å, 2/3 at 5.81 Å and none at 7.22 Å", "energy_meV_per_magnetic_atom": 20}, {"order": "spins opposed in all of the U–U pairs at 4.04 Å, all at 4.17 Å, 1/3 at 5.81 Å and none at 7.22 Å", "energy_meV_per_magnetic_atom": 43}]}, "structure": {"cell": {"a": 4.179, "c": 4.035}, "sites": [["U", "1a", 0, 0, 0], ["Se", "1d", "1/3", "2/3", 0.5], ["F", "1e", "2/3", "1/3", 0]], "relaxed_in": "r²SCAN", "starting_structure": "a calculated one from the Alexandria database"}, "ground_state": {"method": "r²SCAN", "program": "dft", "energy_above_hull_meV_per_atom": 0}, "notes_on_the_results": {"notes": ["By their coarse meshes of k-points, the list's energies can be several meV off.", "The runs in the list of orders had another structure, spin state or filling of the orbitals than the ground state, so their energies don't measure the coupling of its spins.", "This is the lowest state found from 16 collinear starts. The list's distances and energies, per U, are from rougher runs with fewer k-points, on one structure close to the final one. With the two compared states relaxed and with the full k-points, the best other state (spins opposed in none of the pairs at 4.04 Å, half at 4.17 Å, 2/3 at 5.81 Å and none at 7.22 Å) lies 16.2 meV per U higher. The list leaves out further states, from +109 up.", "Parallel spins gain 337 meV per U on leaving the crystal's symmetry, under which the electrons share a degenerate level's orbitals equally. That comes from filling some of those orbitals rather than others, together with the distortion, and mostly from the filling if the atoms hardly move.", "Spin–orbit coupling, which the search of orders leaves out, splits an f shell's levels by itself, so the real crystal may gain nothing by distorting.", "A distortion to a lower symmetry strains the crystal by up to 0.3% and shifts atoms by up to 0.02 Å, which is averaged out in the structure that is given. Before that averaging, U has 3 F (1 at 2.36 and 2 at 2.44 Å).", "It isn't a half-metal: the minority spin has a gap of 2.10 eV, but the Fermi level lies 0.15 eV above it. r²SCAN puts the filled 5f levels of uranium too high and the empty ones too low, which can close a gap, and then makes its magnetic order and spin polarisation unreliable.", "Spin–orbit coupling takes the ground state's density of states at the Fermi level from 0.10 to 0.27 per eV per atom."]}}